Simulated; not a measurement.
{"formula": "Cu2InBSe4", "space_group": "I-4", "property": "Seebeck coefficient against doping and temperature", "of": {"carriers": "holes"}, "method": {"name": "Boltzmann equation at a constant relaxation time, on HSE06's bands with spin–orbit coupling, as our own script fitted them to its levels and r²SCAN's", "program": "The DFT code and BoltzTraP2 26.3.1", "known_error": "In our tests on 16 doped crystals with gaps under 1 eV in r²SCAN, it missed 66 measured coefficients by 20 μV/K in the median, and nine in ten by under 70."}, "notes": ["BoltzTraP2 interpolated the bands from 283 k-points that symmetry leaves distinct, and misses further points near the edges by about 2 meV.", "Each mass is that of one parabolic band with as many holes and the same conductivity or Seebeck coefficient.", "The values without an axis are for grains of all orientations side by side.", "While one sign of carrier conducts, the coefficient depends on how the relaxation time changes with energy, and not on its length. The second set of values has scattering in proportion to the density of states, which in doped crystals missed measurements by more, nearly always falling short, and sometimes had the wrong sign.", "Doping only moves the Fermi level in the static crystal's bands, which is crude at 10²¹ per cm³. Phonon drag and polarons are left out, and whether the crystal can be so doped or so heated isn't calculated.", "The remaining notes are on the crystal's structure and ground state.", "r²SCAN puts Cu's and Ag's filled d levels too high, so such a compound's gap is typically 0.6 to 1.1 eV too narrow, and can close."], "caution": "Some of these results are doubtful; see the notes after them.", "values": {"net_doping_per_cm3": [1e+18, 1e+19, 1e+20, 1e+21], "seebeck_coefficient_microvolt_per_K": {"300 K": [517, 328, 166, 70], "600 K": [658, 461, 273, 130], "900 K": [735, 537, 343, 172]}, "seebeck_coefficient_with_scattering_by_density_of_states_microvolt_per_K": {"300 K": [357, 181, 87, 6], "600 K": [522, 328, 158, 37], "900 K": [610, 414, 226, 78]}, "seebeck_coefficient_by_axis_microvolt_per_K": {"a": {"300 K": [512, 324, 164, 71], "600 K": [655, 458, 272, 132], "900 K": [735, 537, 343, 174]}, "c": {"300 K": [527, 336, 170, 68], "600 K": [662, 465, 276, 128], "900 K": [736, 538, 343, 170]}}, "conductivity_over_relaxation_time_1e18_per_ohm_m_s": {"300 K": [0.036, 0.35, 3.4, 29], "600 K": [0.031, 0.31, 3.1, 26], "900 K": [0.027, 0.27, 2.6, 23]}, "conductivity_over_relaxation_time_by_axis_1e18_per_ohm_m_s": {"a": {"300 K": [0.035, 0.34, 3.2, 26], "600 K": [0.03, 0.29, 2.9, 24], "900 K": [0.025, 0.25, 2.4, 22]}, "c": {"300 K": [0.038, 0.38, 3.8, 34], "600 K": [0.035, 0.35, 3.5, 30], "900 K": [0.03, 0.3, 3.0, 26]}}, "undoped_seebeck_coefficient_microvolt_per_K": {"900 K": -640}, "undoped_seebeck_coefficient_with_scattering_by_density_of_states_microvolt_per_K": {"900 K": -898}, "undoped_seebeck_coefficient_by_axis_microvolt_per_K": {"a": {"900 K": -674}, "c": {"900 K": -562}}, "undoped_conductivity_over_relaxation_time_1e18_per_ohm_m_s": {"900 K": 0.00022}, "undoped_conductivity_over_relaxation_time_by_axis_1e18_per_ohm_m_s": {"a": {"900 K": 0.00023}, "c": {"900 K": 0.0002}}, "undoped_carriers_of_each_sign_per_cm3": {"900 K": 1200000000000000.0}, "fermi_level_below_the_valence_band_top_eV": {"300 K": [-0.07, -0.01, 0.07, 0.22], "600 K": [-0.23, -0.11, 0.02, 0.2], "900 K": [-0.42, -0.24, -0.06, 0.15]}, "conductivity_mass_in_electron_masses": {"300 K": [0.79, 0.81, 0.83, 0.98], "600 K": [0.9, 0.9, 0.92, 1.1], "900 K": [1.1, 1.1, 1.1, 1.2]}, "seebeck_mass_in_electron_masses": {"300 K": [1.2, 1.3, 1.5, 2.4], "600 K": [1.8, 1.8, 1.9, 2.5], "900 K": [2.2, 2.2, 2.2, 2.5]}, "highest_power_factor_over_relaxation_time_1e10_W_per_m_K2_s": {"300 K": 14, "600 K": 44, "900 K": 69}, "doping_at_that_power_factor_per_cm3": {"300 K": 1e+21, "600 K": 1e+21, "900 K": 1e+21}, "seebeck_coefficient_at_that_power_factor_microvolt_per_K": {"300 K": 70, "600 K": 130, "900 K": 172}, "with_a_coefficient_of_at_least_100_microvolt_per_K": {"highest_power_factor_over_relaxation_time_1e10_W_per_m_K2_s": {"300 K": 11}, "doping_at_that_power_factor_per_cm3": {"300 K": 3e+20}, "seebeck_coefficient_at_that_power_factor_microvolt_per_K": {"300 K": 101}}, "gap_of_these_bands_eV": 1.63}, "structure": {"cell": {"a": 5.515, "c": 10.827}, "sites": [["Cu", "2a", 0, 0, 0], ["Cu", "2c", 0, 0.5, 0.25], ["In", "2b", 0, 0, 0.5], ["B", "2d", 0, 0.5, 0.75], ["Se", "8g", 0.2059, 0.2615, 0.8579]], "relaxed_in": "r²SCAN", "starting_structure": "a calculated one from the Open Quantum Materials Database"}, "ground_state": {"method": "r²SCAN", "program": "dft", "energy_above_hull_meV_per_atom": 51, "magnetic_order": "none"}, "notes_on_the_results": {"notes": ["The bands are r²SCAN's, corrected by a fit to HSE06's own levels at 48 k-points. Near the edges the fit misses a point that is left out of it by about 9 meV, on average.", "The bands have a gap of 1.63 eV, against a gap of 0.91 eV in r²SCAN with spin–orbit coupling.", "Within 0.3 eV of their top, the valence bands have maxima at Γ (one valley), at Γ (one valley, 0.05 eV lower), at a point near k = (0.54, 0, 0.01) (4 valleys, in one spin–orbit branch, 0.25 eV lower), at a point near k = (0.54, 0, 0.01) (4 valleys, in one spin–orbit branch, 0.27 eV lower) and further off at other points. Here k is in the reciprocal axes of the conventional cell. Valleys with a barrier of under 15 meV between them count as one. Where the coupling parts the spins, a valley that is named for a point may lie beside it.", "The undoped values hang on the gap, and the coefficient above all on the assumption that electrons and holes have the same relaxation time. At 900 K they hold only for a perfect crystal, since a real one's defects can outnumber so few carriers. At 900 K the coefficient can be tens of μV/K off, since the sums count no state over 18 kT from the Fermi level. At 300 and 600 K the gap is too wide for the sums to give them.", "The highest power factor is sought among the dopings of 10¹⁷ to 10²¹ per cm³ that give the coefficient the carriers' own sign, and leave the Fermi level within 0.5 eV of the gap. At 300, 600 and 900 K it is still rising at one of those limits. At 300 K its coefficient is under 100 μV/K in size, so the carriers' own conduction of heat would leave a poor thermoelectric."]}, "run_times": {"this_property": ["r²SCAN+SOC single point with band energies, 9 runs (8 atoms, 128 k-points): from 11 s (bands at 4 k-points) to 31 s (bands at 75 k-points) on 16 vCPUs (AMD EPYC), summing to 3.0 min.", "Gaussian-process model of a hybrid's correction to the bands, 4 runs: 2 s each on 4 vCPUs (AMD EPYC), summing to 8 s.", "HSE06+SOC single point with band energies, 3 runs (8 atoms, 3×3×3 k-mesh, light settings): from 91 s (bands at 12 k-points) to 2.3 min (bands at 18 k-points) on 16 vCPUs (AMD EPYC), summing to 5.4 min.", "BoltzTraP2, band interpolation and Boltzmann transport (8 atoms, 10 bands, 283 irreducible k-points): 19 s on 4 vCPUs (AMD EPYC).", "BoltzTraP2, band interpolation and search for valleys (8 atoms, 10 bands, 283 irreducible k-points): 17 s on 4 vCPUs (AMD EPYC).", "Together these used 2.3 vCPU-hours."]}}